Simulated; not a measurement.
{"material": "amorphous As₂₃Ga₁₇Se₆₀", "family": "selector and phase-change alloys", "design": {"base": "Se", "second": "As", "second_percent": 23, "third": "Ga", "third_percent": 17, "fourth": null, "fourth_percent": 0}, "nominal_atomic_percent": {"As": 23.0, "Ga": 17.0, "Se": 60.0}, "method": "One cell of this glass, which learned potentials quenched from the melt and DFT then relaxed. One cell's values scatter about the glass's. The melts were cooled under a load, which was chosen to bring six trial glasses near their measured densities. So fast a quench leaves more disorder than a real glass has, and the composition may really crystallise or unmix. VASP then calculated the cells in r²SCAN+rVV10 at one k-point, without spin. A cell counts as relaxed if no force is over 0.15 eV/Å. A learned potential proposes how the ions follow a strain or a field, and directions in which it slides are pinned. That can leave one cell's modulus a fifth too high. The moduli are Voigt's averages, an upper bound. Neighbours are counted within 0.4 Å of the sum of their covalent radii but not across four-membered rings, and their means are over the atoms. The mean bond length averages each kind of bond's median. The formation energy is from the elements' crystals and molecules, whose runs had their own cutoff and k-meshes, with no correction. The electrons' responses are plain r²SCAN's. The spectrum is of independent electrons on a finer mesh, with the empty bands raised by HSE06's shift. Tauc's line is fitted where α is 100,000 to 400,000 per cm. The index is at 1550 nm, from that spectrum alone. The index leaves out the defects' absorption, below the Tauc gap or under 0.25 eV in r²SCAN. A nearly gapless cell's index can be a fifth from the others'.", "check_against_measurements": {"summary": "Against measurements on chalcogenide films and glasses, this method's mean error, and its root-mean-square error in a change, were: density 3% low and 4% (32 cases, and 1 with no value); Young's modulus 14% low and 20% (32 cases); index 7% high and 11% (18 cases); dielectric constant κ 4% high and 24% (8 cases, and 2 with no value); Tauc gap 22% low and 29% (27 cases). Over amorphous materials of all sorts, they were 1% high and 2% for 50 bond lengths, and 1% high and 13% for 53 coordination numbers. Between like materials the Tauc gap did no better than predicting no change. There were too few cases to judge dielectric constant κ. No formation energy or thermal conductivity was compared.", "properties": {"density": {"bar": "met", "least_change_taken_as_resolved": "10%"}, "Young's modulus": {"bar": "missed, with an error in a change of 20%, against a bar of 13% and 44% for predicting no change", "least_change_taken_as_resolved": "22%"}, "refractive index": {"bar": "missed, with an error in a change of 11%, against a bar of 3.5% and 22% for predicting no change", "least_change_taken_as_resolved": "13%"}, "mean bond length": {"bar": "missed, with an error in a change of 2.7% among films, against a bar of 2% and 22% for predicting no change", "least_change_taken_as_resolved": "4%"}, "mean coordination number": {"bar": "missed, with an error in a change of 13% (15% among films), against a bar of 10% and 69% for predicting no change", "least_change_taken_as_resolved": "17%"}}, "failed": {"Tauc gap, between like materials": "an error in a change of 29%, against a bar of 9% and 24% for predicting no change"}}, "atoms_in_the_cell": {"As": 23, "Ga": 17, "Se": 60}, "density_g_per_cm3": 4.586, "youngs_modulus_gpa": 21.85, "mean_coordination": 2.72, "mean_bond_length_angstrom": 2.423, "formation_energy_ev_per_atom": -0.264, "bulk_modulus_gpa": 18.518, "shear_modulus_gpa": 8.382, "failures": [], "structure_from_the_learned_potential": {"cubic_cell_side_angstrom": 13.996, "positions_angstrom": {"As": [[4.006, 12.888, 7.052], [12.717, 12.322, 3.728], [9.49, 5.988, 12.612], [2.135, 9.81, 11.241], [5.725, 6.679, 12.34], [12.604, 10.956, 7.838], [5.239, 4.924, 7.82], [9.077, 1.281, 1.52], [3.038, 4.69, 0.648], [0.397, 13.105, 12.212], [2.202, 6.767, 3.727], [6.79, 12.207, 0.653], [13.37, 6.914, 12.214], [5.011, 1.512, 3.19], [7.23, 9.554, 7.015], [11.846, 9.494, 1.463], [7.906, 5.899, 5.789], [12.168, 1.87, 3.74], [8.299, 12.171, 9.123], [11.773, 10.355, 4.852], [5.996, 13.822, 11.839], [12.178, 2.156, 1.234], [0.353, 6.682, 5.532]], "Ga": [[12.801, 2.649, 9.368], [0.971, 0.579, 5.889], [7.933, 2.396, 4.745], [6.073, 11.56, 4.289], [7.38, 3.696, 11.26], [7.649, 2.111, 7.847], [0.969, 3.969, 12.184], [12.94, 3.807, 6.479], [2.781, 10.019, 6.057], [4.131, 9.664, 13.617], [11.641, 11.454, 10.732], [1.543, 5.254, 9.05], [4.867, 8.125, 4.577], [3.087, 0.852, 13.74], [9.813, 0.802, 10.763], [10.03, 7.638, 3.428], [7.173, 8.448, 1.427]], "Se": [[2.305, 11.449, 7.928], [7.142, 6.399, 8.046], [7.582, 9.839, 9.339], [4.573, 9.643, 11.271], [13.762, 10.831, 2.139], [2.916, 0.992, 7.179], [8.485, 6.564, 1.996], [4.734, 8.741, 6.882], [7.879, 7.676, 11.974], [5.984, 3.047, 9.331], [9.864, 7.267, 5.815], [12.717, 12.915, 9.203], [10.665, 11.64, 6.5], [9.797, 0.995, 3.872], [11.044, 0.085, 0.734], [0.41, 12.247, 5.431], [1.768, 9.372, 13.575], [12.991, 1.482, 7.058], [11.48, 9.497, 9.418], [12.732, 4.661, 12.582], [12.014, 1.495, 11.323], [1.316, 1.349, 3.59], [3.048, 2.929, 3.69], [5.055, 7.58, 0.6], [5.117, 1.411, 0.803], [12.295, 7.435, 2.612], [6.315, 4.537, 13.216], [11.902, 4.632, 8.432], [1.245, 5.995, 1.733], [9.434, 4.637, 10.613], [2.799, 9.093, 3.563], [1.24, 2.989, 9.988], [6.61, 3.33, 3.013], [0.91, 8.482, 6.833], [8.088, 10.234, 0.174], [6.757, 9.258, 3.742], [6.187, 13.357, 9.505], [7.928, 1.491, 12.198], [10.07, 10.194, 3.107], [6.492, 1.061, 6.07], [11.077, 7.752, 12.034], [12.934, 11.266, 12.717], [9.376, 12.354, 11.346], [4.052, 1.162, 11.501], [7.218, 11.839, 6.393], [7.351, 12.942, 2.876], [1.384, 13.303, 0.416], [12.139, 4.186, 4.253], [2.578, 5.723, 12.528], [9.0, 3.798, 6.409], [3.743, 12.068, 4.642], [1.334, 4.691, 6.613], [1.565, 2.78, 0.247], [2.337, 12.208, 11.123], [9.616, 0.959, 8.409], [3.847, 6.078, 9.319], [4.565, 11.492, 1.092], [10.12, 3.402, 1.094], [4.346, 5.834, 4.131], [0.267, 7.099, 9.909]]}}, "structure_relaxed_by_dft": {"cubic_cell_side_angstrom": 14.042, "positions_angstrom": {"As": [[3.957, 12.975, 7.123], [12.718, 12.311, 3.937], [9.659, 6.038, 12.706], [2.277, 9.774, 11.313], [5.96, 6.784, 12.401], [12.542, 11.038, 7.909], [5.28, 5.023, 7.946], [9.003, 1.278, 1.56], [3.016, 4.436, 0.674], [0.304, 13.102, 12.375], [2.195, 6.706, 3.508], [6.792, 12.267, 0.781], [13.553, 7.032, 12.099], [4.982, 1.519, 3.142], [7.218, 9.557, 7.108], [11.873, 9.6, 1.552], [7.87, 6.012, 5.902], [12.133, 1.891, 3.707], [8.372, 12.246, 9.157], [11.655, 10.361, 5.014], [6.053, 13.871, 11.828], [12.077, 2.22, 1.18], [0.375, 6.709, 5.31]], "Ga": [[12.817, 2.713, 9.322], [0.936, 0.642, 5.915], [7.913, 2.434, 4.779], [6.05, 11.465, 4.341], [7.54, 3.772, 11.34], [7.627, 2.198, 7.882], [1.102, 3.947, 12.11], [13.01, 3.881, 6.439], [2.835, 10.02, 6.251], [4.197, 9.672, 13.798], [11.644, 11.523, 10.846], [1.548, 5.311, 8.977], [4.771, 8.101, 4.446], [3.142, 0.784, 13.684], [9.844, 0.871, 10.808], [10.043, 7.674, 3.499], [7.234, 8.484, 1.497]], "Se": [[2.204, 11.558, 8.011], [7.206, 6.467, 8.197], [7.673, 9.901, 9.397], [4.697, 9.88, 11.466], [13.793, 10.907, 2.301], [2.895, 1.037, 7.203], [8.525, 6.578, 2.061], [4.64, 8.57, 6.814], [8.105, 7.779, 12.04], [6.026, 3.171, 9.446], [9.878, 7.334, 5.885], [12.783, 12.97, 9.303], [10.612, 11.789, 6.597], [9.796, 1.013, 3.932], [10.979, 0.119, 0.703], [0.379, 12.332, 5.613], [1.818, 9.396, 13.635], [12.976, 1.542, 7.017], [11.493, 9.567, 9.505], [12.989, 4.802, 12.665], [12.073, 1.571, 11.31], [1.398, 1.115, 3.563], [2.958, 2.873, 3.578], [5.15, 7.561, 0.605], [5.129, 1.435, 0.736], [12.331, 7.516, 2.669], [6.589, 4.676, 13.326], [11.918, 4.696, 8.37], [1.137, 5.713, 1.657], [9.595, 4.718, 10.684], [2.864, 8.955, 3.167], [1.227, 3.027, 9.88], [6.651, 3.307, 2.961], [0.715, 8.773, 6.305], [8.133, 10.316, 0.285], [6.798, 9.192, 3.84], [6.247, 13.441, 9.502], [7.972, 1.533, 12.259], [10.067, 10.271, 3.153], [6.471, 1.119, 6.119], [11.252, 7.837, 12.149], [12.886, 11.274, 12.872], [9.401, 12.472, 11.407], [4.081, 1.098, 11.454], [7.131, 11.811, 6.493], [7.261, 13.017, 3.02], [1.772, 12.917, 0.235], [12.191, 4.214, 4.199], [2.972, 5.363, 12.493], [8.969, 3.881, 6.434], [3.676, 11.916, 4.779], [1.374, 4.769, 6.539], [1.493, 2.585, 0.101], [2.106, 12.21, 10.999], [9.609, 1.05, 8.454], [3.8, 6.167, 9.393], [4.637, 11.413, 1.341], [9.985, 3.417, 1.126], [4.295, 5.761, 4.047], [0.184, 7.136, 9.732]]}}, "run_times": ["melt and quench on a learned NEP in LAMMPS, and an anneal on PET-MAD-S 1.6, 6 runs (100 atoms): 769 to 1,109 s each on 4 vCPUs (AMD EPYC, Intel Xeon).", "r²SCAN+rVV10 relaxation in VASP, 6 runs (100 atoms): 587 to 922 s each on 16 vCPUs (AMD EPYC, Intel Xeon).", "a step, with no result, 4 runs: 90 to 163 s each on 16 vCPUs (AMD EPYC, Intel Xeon).", "r²SCAN+rVV10 elastic constants in VASP, 6 runs (100 atoms): 803 to 1,237 s each on 16 vCPUs (AMD EPYC, Intel Xeon).", "HSE06 levels in VASP, 4 runs (100 atoms): 166 to 1,307 s each on 16 vCPUs (AMD EPYC, Intel Xeon).", "r²SCAN optical spectrum in VASP, 4 runs (100 atoms): 471 to 866 s each on 16 vCPUs (AMD EPYC)."]}